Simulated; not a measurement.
{"formula": "Pd4Cu4Ag", "space_group": "P-1", "property": "relaxed structure and formation energy", "method": {"name": "r²SCAN", "program": "dft", "known_error": "On alloys and other crystals with few anions or none in our tests, it missed measured formation enthalpies by 0.05 eV per atom and volumes by 1.5% on average. Its competing phases and elements may have used any of our builds. Put on one zero, their energies agreed within 0.13 meV per atom in nine of ten, but about one magnetic run in fifty ended in another state."}, "notes": ["A learned potential took the relaxation's first steps, and DFT finished it. No distortion of lower symmetry was looked for, except any that an order of spins or orbitals brings, so the crystal may be unstable against one.", "The hull is built from a list of measured and predicted phases of these elements, in the same method. Most of those were relaxed by a learned potential and then loosely by DFT, which in a few left the potential's cell as it was.", "In our tests the cohesive energies of 22 transition metals missed by 0.4 eV per atom on average, and a compound carries its elements' errors in proportion.", "The states at the Fermi level are averaged over about 0.1 eV.", "A label such as Pd1 counts that element's sites, in the structure's order.", "The formation energy is relative to fcc Pd (ferromagnetic in r²SCAN, unlike the real metal; the moments lower that metal by about 10 meV per Pd atom), fcc Cu and fcc Ag.", "Our list of phases has no other structure of this formula, so none was compared."], "structure": {"cell": {"a": 4.608, "b": 4.639, "c": 6.122, "alpha": 74.31, "beta": 81.57, "gamma": 81.22}, "sites": [["Pd", "2i", 0.1081, 0.5695, 0.7686], ["Pd", "2i", 0.3432, 0.6862, 0.3271], ["Cu", "2i", 0.227, 0.1162, 0.5459], ["Cu", "2i", 0.4442, 0.2355, 0.1143], ["Ag", "1a", 0, 0, 0]], "relaxed_in": "r²SCAN", "before_relaxation": {"source": "a calculated one from the Alexandria database", "space_group": "P-1", "cell": {"a": 4.673, "b": 4.693, "c": 6.2, "alpha": 74.35, "beta": 81.61, "gamma": 81.16}, "sites": [["Pd", "2i", 0.1087, 0.569, 0.7687], ["Pd", "2i", 0.3428, 0.6851, 0.3277], ["Cu", "2i", 0.2266, 0.1168, 0.5463], ["Cu", "2i", 0.4436, 0.2355, 0.1139], ["Ag", "1a", 0, 0, 0]]}}, "values": {"formation_energy_eV_per_atom": -0.068, "energy_above_hull_meV_per_atom": 47, "cohesive_energy_eV_per_atom": 3.94, "band_gap_eV": 0.0, "states_at_fermi_level_per_eV_per_atom": 0.31, "unenhanced_sommerfeld_coefficient_mJ_per_K2_per_mol_of_atoms": 0.74, "density_g_per_cm3": 10.57, "volume_Å3_per_atom": 13.75, "magnetic_order": "none", "dimensions_of_bonding": 3, "is_polar": false, "nearest_neighbours_Å": {"Cu–Cu": 2.56, "Pd–Cu": 2.6, "Pd–Ag": 2.69}, "neighbours": {"Pd1": "6 Cu at 2.62 to 2.78 Å, 4 Pd at 2.68 to 2.80 Å and 2 Ag at 2.69 and 2.72 Å [cuboctahedron]", "Pd2": "7 Cu at 2.60 to 2.72 Å, 4 Pd at 2.68 to 2.78 Å and 1 Ag at 2.70 Å [cuboctahedron]", "Cu1": "7 Pd at 2.60 to 2.75 Å, 4 Cu at 2.62 to 2.76 Å and 1 Ag at 2.76 Å [cuboctahedron]", "Cu2": "4 Cu at 2.56 to 2.85 Å, 6 Pd at 2.61 to 2.78 Å and 2 Ag at 2.70 and 2.72 Å [cuboctahedron]", "Ag": "6 Pd (2 at 2.69, 2 at 2.70 and 2 at 2.72 Å) and 6 Cu (2 at 2.70, 2 at 2.72 and 2 at 2.76 Å) [cuboctahedron]"}, "lowest_mixture_of_other_formulas": [{"formula": "PdCu", "space_group": "Pm-3m", "share_of_atoms": 0.593, "formation_energy_eV_per_atom": -0.124, "structure_is_from": "the Materials Project"}, {"formula": "Pd3Cu4", "space_group": "R-3", "share_of_atoms": 0.259, "formation_energy_eV_per_atom": -0.121, "structure_is_from": "Alexandria"}, {"formula": "PdAg3", "space_group": "P4/mmm", "share_of_atoms": 0.148, "formation_energy_eV_per_atom": -0.075, "structure_is_by_analogy": true}], "energy_above_that_mixture_meV_per_atom": 47}, "notes_on_the_results": {"notes": ["No lower state came from starting with parallel spins."]}, "run_times": {"relaxation_and_ground_state": ["The learned potential PET-MAD, first guess at the structure, which DFT may not use (9 atoms): 11 s on 4 vCPUs (AMD EPYC).", "r²SCAN single point, 2 runs (9 atoms): 14 s (75 k-points, spin-polarised) and 22 s (280 k-points, light settings) on 4 vCPUs (AMD EPYC).", "r²SCAN single point, 3 runs (9 atoms): from 12 s (280 k-points, spin-polarised, light settings) to 19 s (768 k-points) on 16 vCPUs (AMD EPYC), summing to 45 s.", "r²SCAN relaxation, 2 runs (9 atoms, 5 steps): 16 s (320 k-points) and 33 s (768 k-points) on 16 vCPUs (AMD EPYC).", "r²SCAN single point with band energies (9 atoms, 405 k-points, bands at 916 k-points): 27 s on 16 vCPUs (AMD EPYC).", "Together these used 35 vCPU-minutes."]}}